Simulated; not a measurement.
{"formula": "CaPdF4", "space_group": "I-4m2", "property": "spin–orbit splittings at the band edges", "method": {"name": "r²SCAN with spin–orbit coupling", "program": "dft", "known_error": "In our tests on 11 semiconductors with no atom heavier than tellurium, r²SCAN's split-off energies were typically 5% under the measured ones (in Carrier and Wei, arXiv:cond-mat/0403409), while its gaps are usually too narrow, and its spin splittings have had only one test against measurement (Sakano et al., arXiv:1205.3005)."}, "notes": ["The bands, and so the gap, were made self-consistent with spin–orbit coupling, with no atom moved.", "Coordinates of k are in the reciprocal axes of the conventional cell.", "The remaining notes are on the crystal's structure and ground state.", "In our tests on compounds of Rh, Ir, Pd, Pt or Au with oxygen or a halogen, the gap in r²SCAN was typically 30 to 50% narrower than HSE06's, which may itself be too wide."], "caution": "The crystal's structure or ground state is in some doubt; see the notes after the results.", "values": {"r²SCAN_gap_without_the_coupling_eV": 2.15, "r²SCAN_gap_with_the_coupling_eV": 2.1, "valence_top_at": "zone-boundary point k = (0.5, 0, 0.5)", "conduction_bottom_at": "zone-boundary point k = (0.5, 0.5, 0.5)", "valence_spin_splitting_meV": 0, "valence_spin_splitting_coefficient_α_eV_Å": "under 0.05", "conduction_spin_splitting_meV": 7}, "structure": {"cell": {"a": 5.649, "c": 5.467}, "sites": [["Ca", "2a", 0, 0, 0], ["Pd", "2c", 0, 0.5, 0.25], ["F", "8h", 0.2457, 0.7457, 0.25]], "relaxed_in": "r²SCAN", "starting_structure": "a calculated one from the Alexandria database"}, "ground_state": {"method": "r²SCAN", "program": "dft", "energy_above_hull_meV_per_atom": 131, "magnetic_order": "none"}, "notes_on_the_results": {"notes": ["Without the coupling, the valence edge at the zone-boundary point k = (0.5, 0, 0.5) has three levels within 526 meV. With it, the second pair of levels there lies 340 meV lower than the first, and the third 638 meV lower. The closest fit to one threefold level has a split-off energy of 301 meV. That doesn't count as a value, since levels so far apart may be unrelated, and fit by chance.", "Without the coupling, the conduction edge isn't a threefold level that lies clear of the other bands, so it gets no split-off energy.", "Spins at the valence edge: the band's two branches lie within 1 meV of each other. Near the zone-boundary point k = (0.5, 0, 0.5) they have no splitting that is linear in k, or one with a coefficient under 0.05 eV Å. The fit gives about 0.033, which is too small to be resolved here.", "Spins at the conduction edge: the band's two branches lie 7.0 meV apart. The edge is a valley away from the k-points at which time reversal makes them meet, so it has no linear coefficient.", "The remaining notes are on the crystal's structure and ground state.", "Another structure of this formula, one from the Materials Project in space group I4/mcm, lies 123 meV per atom below the crystal."]}, "run_times": {"this_property": ["r²SCAN+SOC single point with band energies (6 atoms, 5×5×5 k-mesh, with a search for the band edges over many further k-points): 10 s on 16 vCPUs (AMD EPYC)."]}}